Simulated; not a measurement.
{"formula": "Bi2Se2S", "space_group": "Pnma", "property": "point defect", "of": {"defect": "F on Se's site", "site": ["Se", "4c", 0.2217, 0.25, 0.2994]}, "method": {"name": "HSE06 supercell at one k-point, with the atoms held where r²SCAN+rVV10 left them after a search in PBEsol, and corrected for its size", "program": "VASP 6.6.1, with our DFT code for the band gap and the permittivities, and pydefect 0.10.1 for the correction"}, "notes": ["Charges from +1 to −1 were calculated, in a supercell of 60 atoms whose images lie 11.4 Å apart. There, at one mean-value k-point, away from Γ, VASP relaxed twelve defect structures with PBEsol, and then, with r²SCAN+rVV10, the best at each charge that the defect held. A relaxation stops, often at its first step in the second functional, once it is predicted to gain under 4 meV more in the first or 8 meV in the second, and that gain is counted. One that runs out of steps may have up to 50 meV left. The size correction (after Kumagai and Oba) uses a static permittivity of 21 to 110 by axis. Of two sites it is on the one that is lowest at a charge of +1, by 0.25 eV in PBEsol. Its other charges were started only there, and on another site its levels may differ.", "Only the nearest neighbours are listed, so longer bonds may be left out.", "A shallow level's depth isn't the hybrid's own, since the model takes its mass and permittivity from the study in r²SCAN.", "The remaining notes are on the crystal's structure and ground state.", "Without spin–orbit coupling, the gap in r²SCAN+rVV10 of a compound of Pb, Bi or Po can be far wider than the real one, as it is in PbTe and Bi₂Te₃.", "With spin–orbit coupling a gap in r²SCAN+rVV10 is usually too narrow, so it needn't be nearer the real one than the gap without."], "caution": "Some of these results are doubtful; see the notes after them.", "structure": {"cell": {"a": 11.651, "b": 4.084, "c": 11.366}, "sites": [["Bi", "4c", 0.0131, 0.25, 0.1656], ["Bi", "4c", 0.3387, 0.25, 0.9627], ["Se", "4c", 0.0526, 0.25, 0.6337], ["Se", "4c", 0.2217, 0.25, 0.2994], ["S", "4c", 0.3815, 0.25, 0.5546]], "relaxed_in": "r²SCAN+rVV10", "starting_structure": "a calculated one from the Materials Project"}, "values": {"host_band_gap_eV": 1.54, "stable_charges": [1, 0], "transition_levels": [{"charges": "+1/0", "above_valence_band_eV": 1.54, "below_conduction_band_eV": 0.0, "kind": "shallow donor"}]}, "ground_state": {"method": "r²SCAN+rVV10", "program": "our DFT code", "energy_above_hull_meV_per_atom": 9, "magnetic_order": "none"}, "notes_on_the_results": {"notes": ["VASP then ran HSE06 on three of the defect's structures and on the perfect cell, with the atoms held. Those are the states that were stable in r²SCAN or might become so, and the hybrid hasn't tested any other charge. The valence-band top is the perfect cell's highest level, moved by r²SCAN's step from its k-point to the true top, and the gap of 1.5 eV is HSE06's by our DFT code. These values leave out spin–orbit coupling, which narrows the ground state's gap by 0.47 eV.", "As the Fermi level rises through the gap, the defect's charge goes from +1 to 0. (+1/0) is shallow: no deeper state of its electron was found, and a hydrogen-like model with a calculated band mass of 0.57 free-electron masses binds it by under 0.01 eV. No negative state was found to be stable in the gap (though the crossing (+1/−1) lies only 0.21 eV inside the conduction band).", "Counting from the valence-band top, the study from r²SCAN+rVV10's energies, in the same gap, has (+1/0) shallow, under 0.01 eV from the conduction-band bottom by a hydrogen-like model.", "At a charge of +1, it has 3 Bi at 2.44 to 2.77 Å and 1 S at 3.40 Å, where Se had 4 Bi at 2.85 to 3.42 Å and 1 S at 3.45 Å (of which 1 Bi is now 4.16 Å away), and lies 0.8 Å off the site.", "In HSE06 some of the charge is in a band at a charge of 0, so that state is left out.", "These further numbers aren't settled. A state at a charge of 0 isn't counted, since some of the charge is in a band. If it is counted, then by HSE06's own states, at +1, 0 and −1, (+1/0) lies 0.28 eV inside the conduction band. The energy of so spread an electron depends on the cell. At its one k-point, the perfect crystal's lowest empty level lies 0.39 eV above the conduction-band bottom, and the electron gains up to 0.08 eV by exchange with itself.", "The remaining notes are on the crystal's structure and ground state.", "The crystal lies 9 meV per atom above another structure of this formula, one built by analogy with a form of Bi₂Te₂S, in space group R-3m.", "The ground state's band edges weren't searched for again with spin–orbit coupling, so its gap with that may be too wide."], "on_the_method": {"known_error": "Twenty donors' levels were 0.13 eV from measured ones on average, but the eight deeper than 0.1 eV were 0.3 off and the worst 1.2."}}, "run_times": {"this_property": ["Our DFT code, r²SCAN single point, 2 runs (20 atoms): 18 s (20 k-points) and 24 s (84 k-points) on 4 vCPUs.", "Our DFT code, r²SCAN single point with band energies, 3 runs (20 atoms, 20 k-points): from 26 s (bands at 24 k-points) to 33 s (bands at 18 k-points) on 4 vCPUs (Intel Xeon), summing to 91 s.", "Our DFT code, HSE06 single point with band energies (20 atoms, 32 k-points, bands at 4 k-points): 3.4 min on 32 vCPUs (AMD EPYC).", "Our DFT code, r²SCAN single point with band energies (20 atoms, 63 k-points, bands at 4 k-points): 36 s on 4 vCPUs (AMD EPYC).", "Our DFT code, r²SCAN DFPT Γ-point phonons, permittivity and Born charges with their ground state (20 atoms, 40 k-points, further k-points of its own for the field's response): 3.8 min on 16 vCPUs (AMD EPYC).", "pydefect, finite-size charge corrections, 13 runs: 2 to 4 s each on 4 vCPUs, summing to 41 s.", "Its runs, timed or not, include those on the perfect crystal, and the semilocal search for the defect's structures."]}}